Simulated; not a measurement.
{"formula": "NH4Co(HCO2)Cl2", "space_group": "C2/c", "property": "infrared spectrum", "method": {"name": "r²SCAN+U+rVV10 (U = 2.3 eV on Co), from the harmonic vibrations at Γ and the Born charges, with those charges from Berry phases, and with the electronic permittivity in HSE06", "program": "dft", "known_error": "In our tests of r²SCAN on 200 measured infrared and Raman lines of 41 crystals, half of the frequencies were within 1.6% and nine in ten within 7%, soft ones worst, but no intensity was compared with a measurement; none of those tests was on a magnet."}, "notes": ["In our tests HSE06's electronic permittivity was 5% below the measured one in MnO, and 7 to 25% below PBEsol+U's in four oxides.", "By symmetry, the optical modes are 15Ag + 18Bg, seen in Raman spectra alone; and 17Au + 19Bu, seen in infrared spectra alone.", "Only a few kinds of bond are examined in naming a mode's motion, so it may also stretch others.", "The lines are at their harmonic, transverse frequencies. Stability away from Γ wasn't calculated. Intensities are areas, averaged over directions and for a mole of the formula as it's written. A relative one has the largest as 100, and is null where symmetry forbids the line. Brackets give the direction of the field that is absorbed. Only the main shares of the kinetic energy are given.", "Harmonic stretches of bonds to H lie several per cent above the real ones.", "The remaining notes are on the crystal's structure and ground state.", "In our tests on oxides, the gap in r²SCAN with a U missed measured ones by 0.5 eV on average, and was about as often too wide as too narrow.", "r²SCAN+U+rVV10 can choose the wrong magnetic order, or give one to a crystal that really has none."], "caution": "Some of these results are doubtful; see the notes after them.", "values": {"infrared_active_lines": 36, "strongest_line_cm-1": 3122, "its_intensity_km_per_mol": 1863, "total_intensity_km_per_mol": 7647, "highest_polar_longitudinal_frequency_cm-1": 3421, "lines": [{"frequency_cm-1": 11, "symmetry": "Bg", "relative_intensity": null, "raman_active": true, "kinetic_energy": "Cl 49%, O 30%"}, {"frequency_cm-1": 93, "symmetry": "Bu (⊥ b)", "relative_intensity": 0, "raman_active": false, "kinetic_energy": "Cl 46%, O 18%"}, {"frequency_cm-1": 94, "symmetry": "Au (∥ b)", "relative_intensity": 0, "raman_active": false, "kinetic_energy": "Co 41%, O 38%, Cl 20%"}, {"frequency_cm-1": 105, "symmetry": "Bg", "relative_intensity": null, "raman_active": true, "kinetic_energy": "N 28%, O 23%, C 19%"}, {"frequency_cm-1": 109, "symmetry": "Bu (⊥ b)", "relative_intensity": 0, "raman_active": false, "kinetic_energy": "Co 44%, N 17%, Cl 15%"}, {"frequency_cm-1": 122, "symmetry": "Ag", "relative_intensity": null, "raman_active": true, "kinetic_energy": "Cl 93%"}, {"frequency_cm-1": 135, "symmetry": "Bu (⊥ b)", "relative_intensity": 3, "raman_active": false, "kinetic_energy": "N 47%, Cl 23%, H 22%", "motion": "shifts NH₄ groups"}, {"frequency_cm-1": 138, "symmetry": "Bg", "relative_intensity": null, "raman_active": true, "kinetic_energy": "N 37%, O 25%, H 21%"}, {"frequency_cm-1": 139, "symmetry": "Au (∥ b)", "relative_intensity": 1, "raman_active": false, "kinetic_energy": "Co 48%, O 38%"}, {"frequency_cm-1": 144, "symmetry": "Ag", "relative_intensity": null, "raman_active": true, "kinetic_energy": "O 63%, Cl 33%", "motion": "turns HCO₂ groups"}, {"frequency_cm-1": 150, "symmetry": "Bg", "relative_intensity": null, "raman_active": true, "kinetic_energy": "Cl 51%, N 31%"}, {"frequency_cm-1": 155, "symmetry": "Ag", "relative_intensity": null, "raman_active": true, "kinetic_energy": "Cl 70%, O 27%"}, {"frequency_cm-1": 157, "symmetry": "Bu (⊥ b)", "relative_intensity": 2, "raman_active": false, "kinetic_energy": "N 32%, Co 18%, O 16%"}, {"frequency_cm-1": 166, "symmetry": "Au (∥ b)", "relative_intensity": 0, "raman_active": false, "kinetic_energy": "Cl 68%, Co 28%"}, {"frequency_cm-1": 175, "symmetry": "Bu (⊥ b)", "relative_intensity": 0, "raman_active": false, "kinetic_energy": "Co 25%, Cl 25%, O 21%"}, {"frequency_cm-1": 179, "symmetry": "Au (∥ b)", "relative_intensity": 2, "raman_active": false, "kinetic_energy": "Co 42%, Cl 30%"}, {"frequency_cm-1": 186, "symmetry": "Ag", "relative_intensity": null, "raman_active": true, "kinetic_energy": "N 51%, Cl 21%, H 16%", "motion": "shifts NH₄ groups"}, {"frequency_cm-1": 192, "symmetry": "Bg", "relative_intensity": null, "raman_active": true, "kinetic_energy": "Cl 58%, N 17%"}, {"frequency_cm-1": 200, "symmetry": "Au (∥ b)", "relative_intensity": 3, "raman_active": false, "kinetic_energy": "N 50%, H 19%, Co 18%", "motion": "shifts NH₄ groups"}, {"frequency_cm-1": 201, "symmetry": "Bg", "relative_intensity": null, "raman_active": true, "kinetic_energy": "Cl 57%, O 24%"}, {"frequency_cm-1": 211, "symmetry": "Ag", "relative_intensity": null, "raman_active": true, "kinetic_energy": "Cl 56%, N 19%"}, {"frequency_cm-1": 211, "symmetry": "Bu (⊥ b)", "relative_intensity": 12, "raman_active": false, "kinetic_energy": "Co 50%, Cl 42%"}, {"frequency_cm-1": 229, "symmetry": "Bu (⊥ b)", "relative_intensity": 7, "raman_active": false, "kinetic_energy": "Co 28%, O 28%"}, {"frequency_cm-1": 236, "symmetry": "Au (∥ b)", "relative_intensity": 0, "raman_active": false, "kinetic_energy": "Cl 77%"}, {"frequency_cm-1": 236, "symmetry": "Bg", "relative_intensity": null, "raman_active": true, "kinetic_energy": "Cl 52%, H 18%, O 17%"}, {"frequency_cm-1": 240, "symmetry": "Bu (⊥ b)", "relative_intensity": 7, "raman_active": false, "kinetic_energy": "Cl 39%, Co 30%"}, {"frequency_cm-1": 257, "symmetry": "Au (∥ b)", "relative_intensity": 1, "raman_active": false, "kinetic_energy": "Cl 52%, Co 46%"}, {"frequency_cm-1": 273, "symmetry": "Bu (⊥ b)", "relative_intensity": 3, "raman_active": false, "kinetic_energy": "H 47%, C 17%, O 16%"}, {"frequency_cm-1": 282, "symmetry": "Bg", "relative_intensity": null, "raman_active": true, "kinetic_energy": "H 38%, O 34%"}, {"frequency_cm-1": 293, "symmetry": "Bg", "relative_intensity": null, "raman_active": true, "kinetic_energy": "H 69%", "motion": "turns NH₄ groups"}, {"frequency_cm-1": 300, "symmetry": "Ag", "relative_intensity": null, "raman_active": true, "kinetic_energy": "O 48%, Cl 27%, C 22%", "motion": "shifts HCO₂ groups"}, {"frequency_cm-1": 306, "symmetry": "Bu (⊥ b)", "relative_intensity": 5, "raman_active": false, "kinetic_energy": "H 57%, O 24%"}, {"frequency_cm-1": 326, "symmetry": "Au (∥ b)", "relative_intensity": 4, "raman_active": false, "kinetic_energy": "H 38%, O 26%, Co 24%", "motion": "stretches Co–O"}, {"frequency_cm-1": 330, "symmetry": "Ag", "relative_intensity": null, "raman_active": true, "kinetic_energy": "H 87%", "motion": "turns NH₄ groups"}, {"frequency_cm-1": 332, "symmetry": "Bg", "relative_intensity": null, "raman_active": true, "kinetic_energy": "O 76%", "motion": "turns HCO₂ groups"}, {"frequency_cm-1": 343, "symmetry": "Au (∥ b)", "relative_intensity": 2, "raman_active": false, "kinetic_energy": "H 52%, O 21%"}, {"frequency_cm-1": 358, "symmetry": "Bu (⊥ b)", "relative_intensity": 1, "raman_active": false, "kinetic_energy": "O 64%, Co 17%", "motion": "turns HCO₂ groups"}, {"frequency_cm-1": 489, "symmetry": "Bu (⊥ b)", "relative_intensity": 0, "raman_active": false, "kinetic_energy": "H 88%", "motion": "turns NH₄ groups"}, {"frequency_cm-1": 490, "symmetry": "Bg", "relative_intensity": null, "raman_active": true, "kinetic_energy": "H 90%", "motion": "turns NH₄ groups"}, {"frequency_cm-1": 774, "symmetry": "Ag", "relative_intensity": null, "raman_active": true, "kinetic_energy": "O 76%, C 22%", "motion": "bends HCO₂ groups"}, {"frequency_cm-1": 782, "symmetry": "Au (∥ b)", "relative_intensity": 4, "raman_active": false, "kinetic_energy": "O 76%, C 21%", "motion": "bends HCO₂ groups"}, {"frequency_cm-1": 1049, "symmetry": "Bg", "relative_intensity": null, "raman_active": true, "kinetic_energy": "H 56%, C 38%", "motion": "bends HCO₂ groups"}, {"frequency_cm-1": 1049, "symmetry": "Bu (⊥ b)", "relative_intensity": 0, "raman_active": false, "kinetic_energy": "H 56%, C 38%", "motion": "bends HCO₂ groups"}, {"frequency_cm-1": 1370, "symmetry": "Ag", "relative_intensity": null, "raman_active": true, "kinetic_energy": "O 55%, C 40%", "motion": "stretches C–O symmetrically"}, {"frequency_cm-1": 1373, "symmetry": "Au (∥ b)", "relative_intensity": 9, "raman_active": false, "kinetic_energy": "O 55%, C 40%", "motion": "stretches C–O symmetrically"}, {"frequency_cm-1": 1423, "symmetry": "Bu (⊥ b)", "relative_intensity": 4, "raman_active": false, "kinetic_energy": "H 84%", "motion": "bends NH₄ groups"}, {"frequency_cm-1": 1425, "symmetry": "Bg", "relative_intensity": null, "raman_active": true, "kinetic_energy": "H 86%", "motion": "bends HCO₂ groups"}, {"frequency_cm-1": 1428, "symmetry": "Bu (⊥ b)", "relative_intensity": 14, "raman_active": false, "kinetic_energy": "H 85%", "motion": "bends HCO₂ groups"}, {"frequency_cm-1": 1443, "symmetry": "Bg", "relative_intensity": null, "raman_active": true, "kinetic_energy": "H 87%", "motion": "bends NH₄ groups"}, {"frequency_cm-1": 1481, "symmetry": "Ag", "relative_intensity": null, "raman_active": true, "kinetic_energy": "H 86%", "motion": "bends NH₄ groups"}, {"frequency_cm-1": 1483, "symmetry": "Au (∥ b)", "relative_intensity": 13, "raman_active": false, "kinetic_energy": "H 87%", "motion": "bends NH₄ groups"}, {"frequency_cm-1": 1485, "symmetry": "Bu (⊥ b)", "relative_intensity": 17, "raman_active": false, "kinetic_energy": "H 85%", "motion": "bends NH₄ groups"}, {"frequency_cm-1": 1493, "symmetry": "Bg", "relative_intensity": null, "raman_active": true, "kinetic_energy": "H 87%", "motion": "bends NH₄ groups"}, {"frequency_cm-1": 1576, "symmetry": "Bu (⊥ b)", "relative_intensity": 79, "raman_active": false, "kinetic_energy": "C 66%, O 21%", "motion": "stretches C–O antisymmetrically"}, {"frequency_cm-1": 1577, "symmetry": "Bg", "relative_intensity": null, "raman_active": true, "kinetic_energy": "C 69%, O 22%", "motion": "stretches C–O antisymmetrically"}, {"frequency_cm-1": 1700, "symmetry": "Au (∥ b)", "relative_intensity": 0, "raman_active": false, "kinetic_energy": "H 100%", "motion": "bends NH₄ groups"}, {"frequency_cm-1": 1703, "symmetry": "Ag", "relative_intensity": null, "raman_active": true, "kinetic_energy": "H 100%", "motion": "bends NH₄ groups"}, {"frequency_cm-1": 1744, "symmetry": "Au (∥ b)", "relative_intensity": 0, "raman_active": false, "kinetic_energy": "H 100%", "motion": "bends NH₄ groups"}, {"frequency_cm-1": 1745, "symmetry": "Ag", "relative_intensity": null, "raman_active": true, "kinetic_energy": "H 100%", "motion": "bends NH₄ groups"}, {"frequency_cm-1": 3038, "symmetry": "Au (∥ b)", "relative_intensity": 0, "raman_active": false, "kinetic_energy": "H 92%", "motion": "stretches C–H"}, {"frequency_cm-1": 3038, "symmetry": "Ag", "relative_intensity": null, "raman_active": true, "kinetic_energy": "H 92%", "motion": "stretches C–H"}, {"frequency_cm-1": 3122, "symmetry": "Bu (⊥ b)", "relative_intensity": 100, "raman_active": false, "kinetic_energy": "H 90%", "motion": "stretches N–H antisymmetrically"}, {"frequency_cm-1": 3122, "symmetry": "Bg", "relative_intensity": null, "raman_active": true, "kinetic_energy": "H 90%", "motion": "stretches N–H antisymmetrically"}, {"frequency_cm-1": 3127, "symmetry": "Ag", "relative_intensity": null, "raman_active": true, "kinetic_energy": "H 96%", "motion": "stretches N–H"}, {"frequency_cm-1": 3136, "symmetry": "Au (∥ b)", "relative_intensity": 44, "raman_active": false, "kinetic_energy": "H 97%", "motion": "stretches N–H"}, {"frequency_cm-1": 3373, "symmetry": "Ag", "relative_intensity": null, "raman_active": true, "kinetic_energy": "H 95%", "motion": "stretches N–H"}, {"frequency_cm-1": 3375, "symmetry": "Au (∥ b)", "relative_intensity": 34, "raman_active": false, "kinetic_energy": "H 95%", "motion": "stretches N–H"}, {"frequency_cm-1": 3403, "symmetry": "Bg", "relative_intensity": null, "raman_active": true, "kinetic_energy": "H 92%", "motion": "stretches N–H antisymmetrically"}, {"frequency_cm-1": 3407, "symmetry": "Bu (⊥ b)", "relative_intensity": 38, "raman_active": false, "kinetic_energy": "H 92%", "motion": "stretches N–H antisymmetrically"}]}, "structure": {"cell": {"a": 7.564, "b": 11.293, "c": 6.82, "beta": 108.15}, "sites": [["N", "4e", 0, 0.3223, 0.25], ["H", "4e", 0, 0.6767, 0.25], ["H", "8f", 0.0191, 0.2698, 0.3797], ["H", "8f", 0.1127, 0.3763, 0.2677], ["Co", "4a", 0, 0, 0], ["C", "4e", 0, 0.7739, 0.25], ["O", "8f", 0.0137, 0.1762, 0.5901], ["Cl", "8f", 0.2347, 0.0443, 0.3315]], "relaxed_in": "r²SCAN+U+rVV10 (U = 2.3 eV on Co)", "starting_structure": "a calculated one from the Materials Project"}, "ground_state": {"method": "r²SCAN+U+rVV10", "program": "dft", "energy_above_hull_meV_per_atom": 51, "magnetic_order": "antiferromagnetic"}, "notes_on_the_results": {"notes": ["The Born charges, as means over directions and each element's atoms, are −0.79 for N, 0.44 for H, 2.05 for Co, 1.57 for C, −1.47 for O and −1.05 for Cl. A line's dipole needn't follow from the mean Born charges, since their principal values run from −1.03 to −0.49 for N, from −0.10 to 1.25 for H, from 1.74 to 2.58 for Co, from 0.21 to 3.33 for C, from −2.64 to −0.53 for O and from −1.31 to −0.72 for Cl.", "The lowest vibration at Γ, at 11 cm⁻¹, is too near zero to tell whether the crystal would distort."]}, "run_times": {"this_property": ["r²SCAN+U+rVV10 finite-difference Γ-point phonons with their ground state (24 atoms, 36 k-points, spin-polarised): 11 min on 16 vCPUs (AMD EPYC).", "r²SCAN+U+rVV10 single point with Berry-phase polarisation, 40 runs (24 atoms, 4×4×4 k-mesh, spin-polarised): 17 to 35 s each on 16 vCPUs, summing to 15 min.", "HSE06 single point (24 atoms, 12 k-points, spin-polarised): 33 s on 16 vCPUs (AMD EPYC).", "HSE06 DFPT permittivity and Born charges with their ground state (24 atoms, 12 k-points, further k-points of its own for the field's response, spin-polarised): 5.7 min on 16 vCPUs (Intel Xeon).", "Together these used 8.5 vCPU-hours."]}}